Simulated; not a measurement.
{"formula": "RaLaZnAmO5", "space_group": "Fmmm", "property": "electric field gradients and quadrupole couplings", "method": {"name": "r²SCAN", "program": "dft", "known_error": "In our tests on 74 crystals, none a known magnet or with a U, 83 quadrupole couplings lay typically 10% from the measured ones, but small ones can be far off, and in four salts with nearly degenerate d orbitals Fe's Mössbauer splittings were mostly 1.6 to 3 times too large."}, "notes": ["The gradients are for atoms at rest. Vzz is the tensor's principal value of largest size. A coupling is the size of eQVzz/h, for the isotope's tabulated quadrupole moment Q (Stone, IAEA, INDC(NDS)-0833, 2021). A site's number counts its element's sites in the structure's order.", "Spin–orbit coupling is left out, which can move the gradients at and beside Am. In our tests it moved some heavy elements' by next to nothing, and Bi's in Bi₂Se₃ by over half.", "We haven't compared a gradient at Ra with measurement, so the known error doesn't cover it.", "The remaining notes are on the crystal's structure and ground state.", "Nearly all the compounds of Am and Ra from which the hull is built are copies of like elements' compounds, so a missing competing phase is likelier than usual.", "A partly filled 5f shell has several states in r²SCAN, and a calculation can end in one that is up to 0.1 eV per atom above the lowest, with another gap and another ranking of the magnetic orders. In our tests against measurement, r²SCAN bound trivalent americium too weakly, by about 0.8 eV for each Am atom, and tetravalent by 0.4. So it can make americium divalent where it really isn't.", "The ground state's moments on americium are the spins alone, without the orbital moments that spin–orbit coupling brings. In trivalent americium, the usual kind, the orbital moment cancels the spin, so americium may really have no moment.", "r²SCAN puts the filled 5f levels of americium too high and the empty ones too low, so the real gap may be much wider than r²SCAN's, as it was by 1.5 to 2 eV in our tests of three dioxides.", "The ground state's two gaps alone don't show whether spin–orbit coupling has inverted the bands.", "With spin–orbit coupling a gap in r²SCAN is usually too narrow, unless the bands are inverted, so it needn't be nearer the real one than the gap without.", "r²SCAN can choose the wrong magnetic order, or give one to a crystal that really has none."], "caution": "The crystal's structure or ground state is in some doubt; see the notes after the results.", "structure": {"cell": {"a": 9.662, "b": 9.762, "c": 11.677}, "sites": [["Ra", "8f", 0.25, 0.25, 0.25], ["La", "8h", 0, 0.1766, 0], ["Zn", "8i", 0, 0, 0.2492], ["Am", "8g", 0.3241, 0, 0], ["O", "8e", 0.25, 0.25, 0], ["O", "16m", 0, 0.141, 0.3679], ["O", "16n", 0.1457, 0, 0.1304]], "relaxed_in": "r²SCAN", "starting_structure": "a guess, made by putting other elements into another crystal's structure, with its cell estimated from like compounds, by learned potentials and a fit to DFT's volumes"}, "values": {"sites": {"Ra": {"Vzz_1e21_V_per_m2": -17.1, "asymmetry": 0.19}, "La": {"Vzz_1e21_V_per_m2": 10.6, "asymmetry": 0.25, "Vzz_axis": "along c", "isotope": "139La", "quadrupole_coupling_size_MHz": 53.0, "highest_NQR_line_MHz": 11.3}, "Zn": {"Vzz_1e21_V_per_m2": -6.03, "asymmetry": 0.22, "isotope": "67Zn", "quadrupole_coupling_size_MHz": 17.8, "highest_NQR_line_MHz": 5.29}, "Am": {"Vzz_1e21_V_per_m2": null}, "O1": {"Vzz_1e21_V_per_m2": 2.55, "asymmetry": 0.31, "isotope": "17O", "quadrupole_coupling_size_MHz": 1.58, "highest_NQR_line_MHz": 0.464}, "O2": {"Vzz_1e21_V_per_m2": 3.07, "asymmetry": 0.02, "isotope": "17O", "quadrupole_coupling_size_MHz": 1.9, "highest_NQR_line_MHz": 0.57}, "O3": {"Vzz_1e21_V_per_m2": 3.95, "asymmetry": 0.1, "isotope": "17O", "quadrupole_coupling_size_MHz": 2.44, "highest_NQR_line_MHz": 0.731}}}, "ground_state": {"method": "r²SCAN", "program": "dft", "energy_above_hull_meV_per_atom": 29, "magnetic_order": "ferromagnetic", "kind_of_order_is_decided_in_this_method": false}, "notes_on_the_results": {"notes": ["In 10²¹ V/m², Vzz comes out as −13.3 (asymmetry 0.76) at Am. That isn't given as a value, since the f shell may be partly filled, and this calculation can't be relied on for which of its orbitals are filled.", "The gradients are those of the magnetic state, whose order, uneven filling of the orbitals or slight distortion can give a site a gradient or an asymmetry that the structure's symmetry forbids. Where it makes a site's atoms differ, the largest is given. Vzz runs from +2.85 to +3.07 at O2. An NQR line leaves out the hyperfine field of that order, which would split it.", "The remaining notes are on the crystal's structure and ground state.", "The magnetic order is undecided, since the lowest states are too close to rank with confidence.", "The gap depends on the order: in r²SCAN and on the same k-points, another state, with opposed spins and no net moment, has a gap that is 0.11 eV wider.", "A distortion to a lower symmetry shifts atoms by up to 0.04 Å, which is averaged out in the structure that is given."]}, "run_times": {"this_property": ["r²SCAN single point with electric field gradients (36 atoms, 64 k-points, spin-polarised): 3.4 min on 16 vCPUs (Intel Xeon)."]}}